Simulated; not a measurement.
{"material": "amorphous Si₀.₈Y₀.₂O₁.₉ on GaN", "family": "amorphous insulators on GaN and silicon carbide", "design": {"channel": "GaN", "host": "Si", "guest": "Y", "share": 0.2, "nitrogen": 0}, "what": "one periodic stack of amorphous Si₀.₈Y₀.₂O₁.₉ and GaN(0001), with two interfaces", "formula": "Ga120Y8H18N120O85Si32", "method": "Quenched from the melt with the learned potential PET-MAD, and partly relaxed in r²SCAN with the channel's inner planes held. The barriers use this stack's line-up, HSE06 edges for the channel, and dielectric-dependent PBE0 edges for the vibrating glass. The channel is two mirrored halves, whose backs are capped with hydrogen and face each other across a gap.", "check_against_measurements": {"summary": "Barriers for holes were compared with 18 photoemission values from three groups, mostly of simple oxides on GaN. A change of insulator within one group's values was 0.63 eV off, against 1.03 eV for predicting no change, but among the metal oxides alone it was hardly better than predicting no change. Barriers for electrons failed the same check (1.6 eV off, no better than no change), and oxynitrides, the interface's own dipole and the other properties are unchecked.", "properties": {"barrier for holes": {"bar": "missed, with an error in a change of 0.63 eV, where 0.5 was allowed and predicting no change gives 1.03", "least_change_taken_as_resolved": "0.65 eV"}}, "failed": {"barrier for electrons": "an error in a change of 1.63 eV, against a bar of 0.50 and 1.60 for predicting no change"}}, "known_limit": "Against 12 measured cases on GaN and SiC, ten of this method's conduction edges were within about 0.8 eV, as often high as low. MgO's was about 3 eV too low, and that of an oxide of Al and Ti 1.5 eV too high. So a change in the barrier for electrons between insulators was no better than predicting none.", "caveats": ["By our own rule, a cell is partly crystallised if its cations' strongest Bragg peak is over half a perfect crystal's. Glassy ones have 0.15 to 0.4 of it, and some lie between.", "The hybrid's gaps of these glasses can miss those of real films by about 2 eV either way. Silica's is 9.9 eV against a measured 8.9 (Afanas'ev and Stesmans, 2000), and MgO's barriers on GaN are 2.3 eV for holes and 0.1 for electrons, against a measured 1.2 and 2.8 (Supardan and colleagues, 2019)."], "against_photoemission": "This very pair wasn't compared. In the check's SiO₂ on GaN, the barrier for holes is within 0.1 eV of the median of 2 series of measurements (whose values span 1.2 eV). This design may miss by another amount.", "quench_ps": 13.8, "partly_crystallised": false, "strongest_bragg_peak_of_the_cations": 0.248, "barriers_ev": {"electrons": 3.68, "holes": 1.711}, "r2scan_gap_at_one_k_point_ev": 2.099, "largest_force_left_ev_angstrom": 0.044, "structure_from_learned_potential": {"lattice_angstrom": [[9.567, 5.524, 0.0], [-9.567, 5.524, 0.0], [0.0, 0.0, 47.217]], "sites_fractional": [["Ga", 0.0005, 0.5045, 0.5943], ["Ga", 0.1616, 0.8387, 0.5936], ["Ga", 0.9968, 0.0044, 0.593], ["Ga", 0.1607, 0.3391, 0.5937], ["Ga", 0.3325, 0.685, 0.5946], ["Ga", 0.3263, 0.1709, 0.596], ["Ga", 0.5094, 0.5043, 0.5982], ["Ga", 0.6704, 0.8349, 0.5927], ["Ga", 0.4895, 0.9865, 0.5926], ["Ga", 0.6743, 0.3348, 0.5933], ["Ga", 0.8339, 0.6719, 0.5935], ["Ga", 0.825, 0.1649, 0.5962], ["N", 0.1658, 0.675, 0.5794], ["N", 0.3317, 0.0078, 0.5811], ["N", 0.1631, 0.173, 0.5803], ["N", 0.336, 0.5081, 0.5857], ["N", 0.5049, 0.8312, 0.5782], ["N", 0.5011, 0.3341, 0.5833], ["N", 0.6643, 0.665, 0.5802], ["N", 0.834, 0.0047, 0.5795], ["N", 0.6571, 0.1578, 0.581], ["N", 0.8372, 0.5074, 0.5796], ["N", 0.9979, 0.8401, 0.5803], ["N", 0.9924, 0.3324, 0.581], ["Ga", 0.1665, 0.6676, 0.5389], ["Ga", 0.3332, 0.0016, 0.5395], ["Ga", 0.166, 0.167, 0.5391], ["Ga", 0.335, 0.5019, 0.5406], ["Ga", 0.501, 0.833, 0.5381], ["Ga", 0.5001, 0.3334, 0.5404], ["Ga", 0.6661, 0.6661, 0.5393], ["Ga", 0.8335, 0.0009, 0.539], ["Ga", 0.6658, 0.1649, 0.5395], ["Ga", 0.8346, 0.5015, 0.5389], ["Ga", 0.9996, 0.834, 0.539], ["Ga", 0.998, 0.3326, 0.5396], ["N", 0.0, 0.5, 0.5257], ["N", 0.1667, 0.8333, 0.5257], ["N", 0.0, 0.0, 0.5257], ["N", 0.1667, 0.3333, 0.5257], ["N", 0.3333, 0.6667, 0.5257], ["N", 0.3333, 0.1667, 0.5257], ["N", 0.5, 0.5, 0.5257], ["N", 0.6667, 0.8333, 0.5257], ["N", 0.5, 0.0, 0.5257], ["N", 0.6667, 0.3333, 0.5257], ["N", 0.8333, 0.6667, 0.5257], ["N", 0.8333, 0.1667, 0.5257], ["Ga", 0.0, 0.5, 0.4842], ["Ga", 0.1667, 0.8333, 0.4842], ["Ga", 0.0, 0.0, 0.4842], ["Ga", 0.1667, 0.3333, 0.4842], ["Ga", 0.3333, 0.6667, 0.4842], ["Ga", 0.3333, 0.1667, 0.4842], ["Ga", 0.5, 0.5, 0.4842], ["Ga", 0.6667, 0.8333, 0.4842], ["Ga", 0.5, 0.0, 0.4842], ["Ga", 0.6667, 0.3333, 0.4842], ["Ga", 0.8333, 0.6667, 0.4842], ["Ga", 0.8333, 0.1667, 0.4842], ["N", 0.1667, 0.6667, 0.4707], ["N", 0.3333, 1.0, 0.4707], ["N", 0.1667, 0.1667, 0.4707], ["N", 0.3333, 0.5, 0.4707], ["N", 0.5, 0.8333, 0.4707], ["N", 0.5, 0.3333, 0.4707], ["N", 0.6667, 0.6667, 0.4707], ["N", 0.8333, 1.0, 0.4707], ["N", 0.6667, 0.1667, 0.4707], ["N", 0.8333, 0.5, 0.4707], ["N", 0.0, 0.8333, 0.4707], ["N", 1.0, 0.3333, 0.4707], ["Ga", 0.1667, 0.6667, 0.4292], ["Ga", 0.3333, 1.0, 0.4292], ["Ga", 0.1667, 0.1667, 0.4292], ["Ga", 0.3333, 0.5, 0.4292], ["Ga", 0.5, 0.8333, 0.4292], ["Ga", 0.5, 0.3333, 0.4292], ["Ga", 0.6667, 0.6667, 0.4292], ["Ga", 0.8333, 1.0, 0.4292], ["Ga", 0.6667, 0.1667, 0.4292], ["Ga", 0.8333, 0.5, 0.4292], ["Ga", 0.0, 0.8333, 0.4292], ["Ga", 1.0, 0.3333, 0.4292], ["N", 0.0, 0.5, 0.4157], ["N", 0.1667, 0.8333, 0.4157], ["N", 0.0, 0.0, 0.4157], ["N", 0.1667, 0.3333, 0.4157], ["N", 0.3333, 0.6667, 0.4157], ["N", 0.3333, 0.1667, 0.4157], ["N", 0.5, 0.5, 0.4157], ["N", 0.6667, 0.8333, 0.4157], ["N", 0.5, 0.0, 0.4157], ["N", 0.6667, 0.3333, 0.4157], ["N", 0.8333, 0.6667, 0.4157], ["N", 0.8333, 0.1667, 0.4157], ["Ga", 0.0, 0.5, 0.3742], ["Ga", 0.1667, 0.8333, 0.3742], ["Ga", 0.0, 0.0, 0.3742], ["Ga", 0.1667, 0.3333, 0.3742], ["Ga", 0.3333, 0.6667, 0.3742], ["Ga", 0.3333, 0.1667, 0.3742], ["Ga", 0.5, 0.5, 0.3742], ["Ga", 0.6667, 0.8333, 0.3742], ["Ga", 0.5, 0.0, 0.3742], ["Ga", 0.6667, 0.3333, 0.3742], ["Ga", 0.8333, 0.6667, 0.3742], ["Ga", 0.8333, 0.1667, 0.3742], ["N", 0.1667, 0.6667, 0.3606], ["N", 0.3333, 1.0, 0.3606], ["N", 0.1667, 0.1667, 0.3606], ["N", 0.3333, 0.5, 0.3606], ["N", 0.5, 0.8333, 0.3606], ["N", 0.5, 0.3333, 0.3606], ["N", 0.6667, 0.6667, 0.3606], ["N", 0.8333, 1.0, 0.3606], ["N", 0.6667, 0.1667, 0.3606], ["N", 0.8333, 0.5, 0.3606], ["N", 0.0, 0.8333, 0.3606], ["N", 1.0, 0.3333, 0.3606], ["H", 0.3333, 1.0, 0.339], ["H", 0.1667, 0.1667, 0.339], ["H", 0.3333, 0.5, 0.339], ["H", 0.5, 0.8333, 0.339], ["H", 0.6667, 0.6667, 0.339], ["H", 0.6667, 0.1667, 0.339], ["H", 0.8333, 0.5, 0.339], ["H", 0.0, 0.8333, 0.339], ["H", 1.0, 0.3333, 0.339], ["Ga", 0.0003, 0.5052, 0.9995], ["Ga", 0.1697, 0.8307, 0.007], ["Ga", 0.0054, 0.0036, 0.0006], ["Ga", 0.173, 0.3339, 0.9997], ["Ga", 0.3361, 0.6653, 0.001], ["Ga", 0.3351, 0.1658, 0.0014], ["Ga", 0.5089, 0.5012, 0.9987], ["Ga", 0.6629, 0.8316, 0.0007], ["Ga", 0.5022, 0.9994, 0.0012], ["Ga", 0.6656, 0.3294, 0.9986], ["Ga", 0.8342, 0.6743, 0.0012], ["Ga", 0.8322, 0.1636, 0.999], ["N", 0.1694, 0.6646, 0.015], ["N", 0.3354, 0.9995, 0.0145], ["N", 0.1693, 0.1668, 0.0152], ["N", 0.3397, 0.5, 0.013], ["N", 0.4998, 0.8334, 0.0153], ["N", 0.5015, 0.3311, 0.0133], ["N", 0.6661, 0.6695, 0.015], ["N", 0.835, 0.9982, 0.0128], ["N", 0.6681, 0.1649, 0.0143], ["N", 0.8297, 0.5013, 0.0127], ["N", 0.0053, 0.8365, 0.0141], ["N", 0.002, 0.3354, 0.0113], ["Ga", 0.1672, 0.6648, 0.0562], ["Ga", 0.3353, 0.0016, 0.0561], ["Ga", 0.1671, 0.167, 0.0555], ["Ga", 0.3349, 0.4997, 0.0545], ["Ga", 0.5003, 0.8334, 0.0556], ["Ga", 0.501, 0.3339, 0.0546], ["Ga", 0.6656, 0.6668, 0.0554], ["Ga", 0.833, 0.9997, 0.0546], ["Ga", 0.6672, 0.1668, 0.055], ["Ga", 0.832, 0.4995, 0.0544], ["Ga", 0.9992, 0.8339, 0.0559], ["Ga", 0.0003, 0.3333, 0.054], ["N", 0.0, 0.5, 0.0686], ["N", 0.1667, 0.8333, 0.0686], ["N", 0.0, 0.0, 0.0686], ["N", 0.1667, 0.3333, 0.0686], ["N", 0.3333, 0.6667, 0.0686], ["N", 0.3333, 0.1667, 0.0686], ["N", 0.5, 0.5, 0.0686], ["N", 0.6667, 0.8333, 0.0686], ["N", 0.5, 0.0, 0.0686], ["N", 0.6667, 0.3333, 0.0686], ["N", 0.8333, 0.6667, 0.0686], ["N", 0.8333, 0.1667, 0.0686], ["Ga", 0.0, 0.5, 0.11], ["Ga", 0.1667, 0.8333, 0.11], ["Ga", 0.0, 0.0, 0.11], ["Ga", 0.1667, 0.3333, 0.11], ["Ga", 0.3333, 0.6667, 0.11], ["Ga", 0.3333, 0.1667, 0.11], ["Ga", 0.5, 0.5, 0.11], ["Ga", 0.6667, 0.8333, 0.11], ["Ga", 0.5, 0.0, 0.11], ["Ga", 0.6667, 0.3333, 0.11], ["Ga", 0.8333, 0.6667, 0.11], ["Ga", 0.8333, 0.1667, 0.11], ["N", 0.1667, 0.6667, 0.1236], ["N", 0.3333, 1.0, 0.1236], ["N", 0.1667, 0.1667, 0.1236], ["N", 0.3333, 0.5, 0.1236], ["N", 0.5, 0.8333, 0.1236], ["N", 0.5, 0.3333, 0.1236], ["N", 0.6667, 0.6667, 0.1236], ["N", 0.8333, 1.0, 0.1236], ["N", 0.6667, 0.1667, 0.1236], ["N", 0.8333, 0.5, 0.1236], ["N", 0.0, 0.8333, 0.1236], ["N", 1.0, 0.3333, 0.1236], ["Ga", 0.1667, 0.6667, 0.165], ["Ga", 0.3333, 1.0, 0.165], ["Ga", 0.1667, 0.1667, 0.165], ["Ga", 0.3333, 0.5, 0.165], ["Ga", 0.5, 0.8333, 0.165], ["Ga", 0.5, 0.3333, 0.165], ["Ga", 0.6667, 0.6667, 0.165], ["Ga", 0.8333, 1.0, 0.165], ["Ga", 0.6667, 0.1667, 0.165], ["Ga", 0.8333, 0.5, 0.165], ["Ga", 0.0, 0.8333, 0.165], ["Ga", 1.0, 0.3333, 0.165], ["N", 0.0, 0.5, 0.1786], ["N", 0.1667, 0.8333, 0.1786], ["N", 0.0, 0.0, 0.1786], ["N", 0.1667, 0.3333, 0.1786], ["N", 0.3333, 0.6667, 0.1786], ["N", 0.3333, 0.1667, 0.1786], ["N", 0.5, 0.5, 0.1786], ["N", 0.6667, 0.8333, 0.1786], ["N", 0.5, 0.0, 0.1786], ["N", 0.6667, 0.3333, 0.1786], ["N", 0.8333, 0.6667, 0.1786], ["N", 0.8333, 0.1667, 0.1786], ["Ga", 0.0, 0.5, 0.22], ["Ga", 0.1667, 0.8333, 0.22], ["Ga", 0.0, 0.0, 0.22], ["Ga", 0.1667, 0.3333, 0.22], ["Ga", 0.3333, 0.6667, 0.22], ["Ga", 0.3333, 0.1667, 0.22], ["Ga", 0.5, 0.5, 0.22], ["Ga", 0.6667, 0.8333, 0.22], ["Ga", 0.5, 0.0, 0.22], ["Ga", 0.6667, 0.3333, 0.22], ["Ga", 0.8333, 0.6667, 0.22], ["Ga", 0.8333, 0.1667, 0.22], ["N", 0.1667, 0.6667, 0.2336], ["N", 0.3333, 1.0, 0.2336], ["N", 0.1667, 0.1667, 0.2336], ["N", 0.3333, 0.5, 0.2336], ["N", 0.5, 0.8333, 0.2336], ["N", 0.5, 0.3333, 0.2336], ["N", 0.6667, 0.6667, 0.2336], ["N", 0.8333, 1.0, 0.2336], ["N", 0.6667, 0.1667, 0.2336], ["N", 0.8333, 0.5, 0.2336], ["N", 0.0, 0.8333, 0.2336], ["N", 1.0, 0.3333, 0.2336], ["H", 0.3333, 1.0, 0.2552], ["H", 0.1667, 0.1667, 0.2552], ["H", 0.3333, 0.5, 0.2552], ["H", 0.5, 0.8333, 0.2552], ["H", 0.6667, 0.6667, 0.2552], ["H", 0.6667, 0.1667, 0.2552], ["H", 0.8333, 0.5, 0.2552], ["H", 0.0, 0.8333, 0.2552], ["H", 1.0, 0.3333, 0.2552], ["Si", 0.3042, 0.8836, 0.6468], ["O", 0.3106, 0.1367, 0.9625], ["Si", 0.1559, 0.7406, 0.89], ["O", 0.673, 0.9918, 0.7901], ["Si", 0.4935, 0.1589, 0.6806], ["O", 0.4318, 0.8804, 0.7464], ["O", 0.5233, 0.5653, 0.7293], ["Si", 0.4079, 0.4503, 0.7497], ["O", 0.8024, 0.137, 0.9603], ["O", 0.5029, 0.2295, 0.8077], ["O", 0.6738, 0.6469, 0.6807], ["O", 0.4595, 0.2819, 0.6853], ["Y", 0.4174, 0.0695, 0.9225], ["Si", 0.7479, 0.2284, 0.9419], ["Y", 0.4493, 0.4695, 0.6854], ["Si", 0.6281, 0.6292, 0.8882], ["Si", 0.549, 0.8362, 0.8877], ["O", 0.439, 0.1882, 0.8865], ["Si", 0.6557, 0.3113, 0.824], ["O", 0.2472, 0.8813, 0.9073], ["O", 0.5503, 0.1568, 0.7577], ["O", 0.2712, 0.8405, 0.8285], ["O", 0.2033, 0.1601, 0.9173], ["O", 0.8375, 0.6849, 0.6317], ["O", 0.5842, 0.5078, 0.9635], ["O", 0.627, 0.8427, 0.9617], ["O", 0.1042, 0.5347, 0.6276], ["O", 0.8898, 0.363, 0.9293], ["O", 0.6481, 0.3642, 0.8549], ["O", 0.5574, 0.5049, 0.6369], ["O", 0.963, 0.9283, 0.9006], ["O", 0.0611, 0.7607, 0.8655], ["Si", 0.5367, 0.0366, 0.7349], ["O", 0.2912, 0.0841, 0.7774], ["Si", 0.858, 0.6084, 0.7974], ["O", 0.2878, 0.354, 0.725], ["O", 0.2097, 0.5055, 0.6758], ["O", 0.8025, 0.03, 0.841], ["Si", 0.7581, 0.0943, 0.8148], ["O", 0.4588, 0.3469, 0.7634], ["Si", 0.7157, 0.5884, 0.6531], ["O", 0.123, 0.4604, 0.8038], ["O", 0.3507, 0.6816, 0.9627], ["Si", 0.1078, 0.7966, 0.8324], ["O", 0.7738, 0.8353, 0.7499], ["O", 0.8146, 0.735, 0.8023], ["O", 0.266, 0.7762, 0.6728], ["O", 0.6571, 0.2742, 0.9617], ["O", 0.4023, 0.3464, 0.8492], ["O", 0.3941, 0.8478, 0.6234], ["Y", 0.2514, 0.16, 0.8297], ["Si", 0.8643, 0.7892, 0.7687], ["O", 0.7024, 0.1943, 0.8296], ["Si", 0.1696, 0.9847, 0.7543], ["O", 0.8293, 0.7443, 0.9655], ["O", 0.4599, 0.0596, 0.7082], ["O", 0.4042, 0.0464, 0.6554], ["Si", 0.0826, 0.4298, 0.6529], ["Si", 0.1886, 0.1702, 0.9511], ["O", 0.4926, 0.8782, 0.8594], ["O", 0.0174, 0.9335, 0.7683], ["O", 0.1809, 0.8492, 0.7466], ["O", 0.1, 0.1125, 0.8637], ["Si", 0.8152, 0.9864, 0.647], ["Si", 0.72, 0.6135, 0.9454], ["O", 0.7548, 0.4452, 0.8039], ["O", 0.2412, 0.6803, 0.7754], ["O", 0.7792, 0.3446, 0.6245], ["Si", 0.3456, 0.7626, 0.8446], ["O", 0.1182, 0.3114, 0.6368], ["Si", 0.2747, 0.5773, 0.7937], ["O", 0.9343, 0.3717, 0.6684], ["Si", 0.1535, 0.1982, 0.7167], ["Si", 0.0668, 0.0967, 0.8966], ["O", 0.0171, 0.1789, 0.731], ["Si", 0.4761, 0.8253, 0.9508], ["Y", 0.8393, 0.0677, 0.7574], ["O", 0.1379, 0.2361, 0.8101], ["O", 0.0165, 0.5796, 0.9647], ["Y", 0.8268, 0.9443, 0.9329], ["O", 0.6777, 0.0344, 0.728], ["O", 0.7438, 0.6912, 0.8645], ["O", 0.2732, 0.1937, 0.6327], ["O", 0.8119, 0.12, 0.634], ["O", 0.2272, 0.658, 0.7209], ["O", 0.5581, 0.4646, 0.8949], ["O", 0.365, 0.6648, 0.8215], ["Si", 0.7824, 0.3523, 0.6586], ["O", 0.6932, 0.6985, 0.9202], ["O", 0.9915, 0.034, 0.6358], ["Y", 0.6591, 0.801, 0.7079], ["O", 0.0035, 0.6593, 0.8137], ["O", 0.6579, 0.2164, 0.6736], ["O", 0.0856, 0.9258, 0.8257], ["O", 0.6578, 0.1469, 0.9145], ["O", 0.1651, 0.8621, 0.6318], ["O", 0.713, 0.9422, 0.8928], ["Y", 0.8988, 0.8941, 0.8527], ["Si", 0.1363, 0.174, 0.648], ["O", 0.4654, 0.9602, 0.9629], ["O", 0.9658, 0.1555, 0.9079], ["O", 0.0325, 0.0423, 0.9618], ["O", 0.8072, 0.9623, 0.6801], ["O", 0.1514, 0.1965, 0.6817], ["O", 0.7045, 0.8465, 0.6306], ["O", 0.2107, 0.3162, 0.9629], ["O", 0.9915, 0.3107, 0.8489], ["O", 0.8033, 0.5415, 0.9325], ["O", 0.8753, 0.6472, 0.763], ["Si", 0.2679, 0.7667, 0.747], ["O", 0.9022, 0.2115, 0.7975], ["Si", 0.2917, 0.6652, 0.6898], ["Si", 0.9428, 0.5281, 0.9341], ["Si", 0.5042, 0.3381, 0.8718], ["O", 0.2448, 0.684, 0.8716], ["O", 0.1912, 0.0794, 0.7268], ["O", 0.0505, 0.6118, 0.9096], ["Y", 0.8284, 0.1807, 0.878], ["Si", 0.4566, 0.2078, 0.7743], ["O", 0.3534, 0.5134, 0.7745], ["Si", 0.0459, 0.3063, 0.8178], ["O", 0.7617, 0.4822, 0.6674], ["O", 0.4492, 0.697, 0.6897], ["O", 0.4726, 0.8443, 0.9169], ["O", 0.5113, 0.6759, 0.8837]]}, "structure_after_r2scan": {"lattice_angstrom": [[9.567, 5.524, 0.0], [-9.567, 5.524, 0.0], [0.0, 0.0, 47.217]], "sites_fractional": [["Ga", 0.0008, 0.5029, 0.5942], ["Ga", 0.1616, 0.8368, 0.5937], ["Ga", 0.9978, 0.0042, 0.5929], ["Ga", 0.1616, 0.338, 0.5936], ["Ga", 0.3329, 0.6835, 0.5947], ["Ga", 0.328, 0.1702, 0.5957], ["Ga", 0.5107, 0.5031, 0.598], ["Ga", 0.6711, 0.8345, 0.5926], ["Ga", 0.4896, 0.9853, 0.5927], ["Ga", 0.6757, 0.3341, 0.5932], ["Ga", 0.8345, 0.6711, 0.5934], ["Ga", 0.8258, 0.1642, 0.5961], ["N", 0.1662, 0.6736, 0.5794], ["N", 0.3318, 0.0061, 0.5811], ["N", 0.1642, 0.1725, 0.5802], ["N", 0.337, 0.5071, 0.5856], ["N", 0.5055, 0.8307, 0.5782], ["N", 0.5023, 0.3332, 0.5829], ["N", 0.6653, 0.6647, 0.5801], ["N", 0.8351, 0.0041, 0.5794], ["N", 0.6576, 0.1568, 0.581], ["N", 0.8378, 0.5068, 0.5795], ["N", 0.9986, 0.8397, 0.5803], ["N", 0.9936, 0.3316, 0.5809], ["Ga", 0.1665, 0.6675, 0.539], ["Ga", 0.3332, 0.0013, 0.5396], ["Ga", 0.1661, 0.167, 0.5391], ["Ga", 0.3352, 0.502, 0.5407], ["Ga", 0.5012, 0.833, 0.5381], ["Ga", 0.5003, 0.3333, 0.5404], ["Ga", 0.6662, 0.6661, 0.5394], ["Ga", 0.8337, 0.0009, 0.5389], ["Ga", 0.6657, 0.1646, 0.5395], ["Ga", 0.8348, 0.5016, 0.5389], ["Ga", 0.9997, 0.834, 0.5391], ["Ga", 0.9982, 0.3325, 0.5396], ["N", 0.0, 0.5, 0.5257], ["N", 0.1667, 0.8333, 0.5257], ["N", 0.0, 0.0, 0.5257], ["N", 0.1667, 0.3333, 0.5257], ["N", 0.3333, 0.6667, 0.5257], ["N", 0.3333, 0.1667, 0.5257], ["N", 0.5, 0.5, 0.5257], ["N", 0.6667, 0.8333, 0.5257], ["N", 0.5, 0.0, 0.5257], ["N", 0.6667, 0.3333, 0.5257], ["N", 0.8333, 0.6667, 0.5257], ["N", 0.8333, 0.1667, 0.5257], ["Ga", 0.0, 0.5, 0.4842], ["Ga", 0.1667, 0.8333, 0.4842], ["Ga", 0.0, 0.0, 0.4842], ["Ga", 0.1667, 0.3333, 0.4842], ["Ga", 0.3333, 0.6667, 0.4842], ["Ga", 0.3333, 0.1667, 0.4842], ["Ga", 0.5, 0.5, 0.4842], ["Ga", 0.6667, 0.8333, 0.4842], ["Ga", 0.5, 0.0, 0.4842], ["Ga", 0.6667, 0.3333, 0.4842], ["Ga", 0.8333, 0.6667, 0.4842], ["Ga", 0.8333, 0.1667, 0.4842], ["N", 0.1667, 0.6667, 0.4707], ["N", 0.3333, 1.0, 0.4707], ["N", 0.1667, 0.1667, 0.4707], ["N", 0.3333, 0.5, 0.4707], ["N", 0.5, 0.8333, 0.4707], ["N", 0.5, 0.3333, 0.4707], ["N", 0.6667, 0.6667, 0.4707], ["N", 0.8333, 1.0, 0.4707], ["N", 0.6667, 0.1667, 0.4707], ["N", 0.8333, 0.5, 0.4707], ["N", 0.0, 0.8333, 0.4707], ["N", 1.0, 0.3333, 0.4707], ["Ga", 0.1667, 0.6667, 0.4292], ["Ga", 0.3333, 1.0, 0.4292], ["Ga", 0.1667, 0.1667, 0.4292], ["Ga", 0.3333, 0.5, 0.4292], ["Ga", 0.5, 0.8333, 0.4292], ["Ga", 0.5, 0.3333, 0.4292], ["Ga", 0.6667, 0.6667, 0.4292], ["Ga", 0.8333, 1.0, 0.4292], ["Ga", 0.6667, 0.1667, 0.4292], ["Ga", 0.8333, 0.5, 0.4292], ["Ga", 0.0, 0.8333, 0.4292], ["Ga", 1.0, 0.3333, 0.4292], ["N", 0.0, 0.5, 0.4157], ["N", 0.1667, 0.8333, 0.4157], ["N", 0.0, 0.0, 0.4157], ["N", 0.1667, 0.3333, 0.4157], ["N", 0.3333, 0.6667, 0.4157], ["N", 0.3333, 0.1667, 0.4157], ["N", 0.5, 0.5, 0.4157], ["N", 0.6667, 0.8333, 0.4157], ["N", 0.5, 0.0, 0.4157], ["N", 0.6667, 0.3333, 0.4157], ["N", 0.8333, 0.6667, 0.4157], ["N", 0.8333, 0.1667, 0.4157], ["Ga", 0.0, 0.5, 0.3742], ["Ga", 0.1667, 0.8333, 0.3742], ["Ga", 0.0, 0.0, 0.3742], ["Ga", 0.1667, 0.3333, 0.3742], ["Ga", 0.3333, 0.6667, 0.3742], ["Ga", 0.3333, 0.1667, 0.3742], ["Ga", 0.5, 0.5, 0.3742], ["Ga", 0.6667, 0.8333, 0.3742], ["Ga", 0.5, 0.0, 0.3742], ["Ga", 0.6667, 0.3333, 0.3742], ["Ga", 0.8333, 0.6667, 0.3742], ["Ga", 0.8333, 0.1667, 0.3742], ["N", 0.1667, 0.6667, 0.3606], ["N", 0.3333, 1.0, 0.3606], ["N", 0.1667, 0.1667, 0.3606], ["N", 0.3333, 0.5, 0.3606], ["N", 0.5, 0.8333, 0.3606], ["N", 0.5, 0.3333, 0.3606], ["N", 0.6667, 0.6667, 0.3606], ["N", 0.8333, 1.0, 0.3606], ["N", 0.6667, 0.1667, 0.3606], ["N", 0.8333, 0.5, 0.3606], ["N", 0.0, 0.8333, 0.3606], ["N", 1.0, 0.3333, 0.3606], ["H", 0.3333, 1.0, 0.339], ["H", 0.1667, 0.1667, 0.339], ["H", 0.3333, 0.5, 0.339], ["H", 0.5, 0.8333, 0.339], ["H", 0.6667, 0.6667, 0.339], ["H", 0.6667, 0.1667, 0.339], ["H", 0.8333, 0.5, 0.339], ["H", 0.0, 0.8333, 0.339], ["H", 1.0, 0.3333, 0.339], ["Ga", 0.9982, 0.5027, 0.999], ["Ga", 0.1686, 0.8302, 0.0062], ["Ga", 0.0038, 0.0023, 0.0002], ["Ga", 0.1718, 0.3321, 0.999], ["Ga", 0.3345, 0.6633, 0.0007], ["Ga", 0.3338, 0.164, 0.001], ["Ga", 0.5079, 0.4992, 0.9983], ["Ga", 0.6614, 0.83, 0.0002], ["Ga", 0.5003, 0.9971, 0.0007], ["Ga", 0.6652, 0.3272, 0.9984], ["Ga", 0.8325, 0.6725, 0.0006], ["Ga", 0.8307, 0.1621, 0.9985], ["N", 0.1674, 0.6632, 0.0144], ["N", 0.3346, 0.9983, 0.0143], ["N", 0.1682, 0.1653, 0.0149], ["N", 0.3384, 0.4979, 0.0127], ["N", 0.4987, 0.8319, 0.0151], ["N", 0.5009, 0.3295, 0.013], ["N", 0.6649, 0.6681, 0.0147], ["N", 0.8336, 0.9969, 0.0125], ["N", 0.6668, 0.1626, 0.0141], ["N", 0.829, 0.5002, 0.0126], ["N", 0.0037, 0.8352, 0.0138], ["N", 0.001, 0.3336, 0.0111], ["Ga", 0.1669, 0.6647, 0.0558], ["Ga", 0.3351, 0.0014, 0.0558], ["Ga", 0.167, 0.1669, 0.0553], ["Ga", 0.3347, 0.4993, 0.0543], ["Ga", 0.5002, 0.8334, 0.0554], ["Ga", 0.5009, 0.3336, 0.0544], ["Ga", 0.6654, 0.6667, 0.0551], ["Ga", 0.8327, 0.9996, 0.0543], ["Ga", 0.667, 0.1664, 0.0548], ["Ga", 0.8319, 0.4994, 0.0542], ["Ga", 0.9991, 0.8338, 0.0556], ["Ga", 0.0001, 0.333, 0.0537], ["N", 0.0, 0.5, 0.0686], ["N", 0.1667, 0.8333, 0.0686], ["N", 0.0, 0.0, 0.0686], ["N", 0.1667, 0.3333, 0.0686], ["N", 0.3333, 0.6667, 0.0686], ["N", 0.3333, 0.1667, 0.0686], ["N", 0.5, 0.5, 0.0686], ["N", 0.6667, 0.8333, 0.0686], ["N", 0.5, 0.0, 0.0686], ["N", 0.6667, 0.3333, 0.0686], ["N", 0.8333, 0.6667, 0.0686], ["N", 0.8333, 0.1667, 0.0686], ["Ga", 0.0, 0.5, 0.11], ["Ga", 0.1667, 0.8333, 0.11], ["Ga", 0.0, 0.0, 0.11], ["Ga", 0.1667, 0.3333, 0.11], ["Ga", 0.3333, 0.6667, 0.11], ["Ga", 0.3333, 0.1667, 0.11], ["Ga", 0.5, 0.5, 0.11], ["Ga", 0.6667, 0.8333, 0.11], ["Ga", 0.5, 0.0, 0.11], ["Ga", 0.6667, 0.3333, 0.11], ["Ga", 0.8333, 0.6667, 0.11], ["Ga", 0.8333, 0.1667, 0.11], ["N", 0.1667, 0.6667, 0.1236], ["N", 0.3333, 1.0, 0.1236], ["N", 0.1667, 0.1667, 0.1236], ["N", 0.3333, 0.5, 0.1236], ["N", 0.5, 0.8333, 0.1236], ["N", 0.5, 0.3333, 0.1236], ["N", 0.6667, 0.6667, 0.1236], ["N", 0.8333, 1.0, 0.1236], ["N", 0.6667, 0.1667, 0.1236], ["N", 0.8333, 0.5, 0.1236], ["N", 0.0, 0.8333, 0.1236], ["N", 1.0, 0.3333, 0.1236], ["Ga", 0.1667, 0.6667, 0.165], ["Ga", 0.3333, 1.0, 0.165], ["Ga", 0.1667, 0.1667, 0.165], ["Ga", 0.3333, 0.5, 0.165], ["Ga", 0.5, 0.8333, 0.165], ["Ga", 0.5, 0.3333, 0.165], ["Ga", 0.6667, 0.6667, 0.165], ["Ga", 0.8333, 1.0, 0.165], ["Ga", 0.6667, 0.1667, 0.165], ["Ga", 0.8333, 0.5, 0.165], ["Ga", 0.0, 0.8333, 0.165], ["Ga", 1.0, 0.3333, 0.165], ["N", 0.0, 0.5, 0.1786], ["N", 0.1667, 0.8333, 0.1786], ["N", 0.0, 0.0, 0.1786], ["N", 0.1667, 0.3333, 0.1786], ["N", 0.3333, 0.6667, 0.1786], ["N", 0.3333, 0.1667, 0.1786], ["N", 0.5, 0.5, 0.1786], ["N", 0.6667, 0.8333, 0.1786], ["N", 0.5, 0.0, 0.1786], ["N", 0.6667, 0.3333, 0.1786], ["N", 0.8333, 0.6667, 0.1786], ["N", 0.8333, 0.1667, 0.1786], ["Ga", 0.0, 0.5, 0.22], ["Ga", 0.1667, 0.8333, 0.22], ["Ga", 0.0, 0.0, 0.22], ["Ga", 0.1667, 0.3333, 0.22], ["Ga", 0.3333, 0.6667, 0.22], ["Ga", 0.3333, 0.1667, 0.22], ["Ga", 0.5, 0.5, 0.22], ["Ga", 0.6667, 0.8333, 0.22], ["Ga", 0.5, 0.0, 0.22], ["Ga", 0.6667, 0.3333, 0.22], ["Ga", 0.8333, 0.6667, 0.22], ["Ga", 0.8333, 0.1667, 0.22], ["N", 0.1667, 0.6667, 0.2336], ["N", 0.3333, 1.0, 0.2336], ["N", 0.1667, 0.1667, 0.2336], ["N", 0.3333, 0.5, 0.2336], ["N", 0.5, 0.8333, 0.2336], ["N", 0.5, 0.3333, 0.2336], ["N", 0.6667, 0.6667, 0.2336], ["N", 0.8333, 1.0, 0.2336], ["N", 0.6667, 0.1667, 0.2336], ["N", 0.8333, 0.5, 0.2336], ["N", 0.0, 0.8333, 0.2336], ["N", 1.0, 0.3333, 0.2336], ["H", 0.3333, 1.0, 0.2552], ["H", 0.1667, 0.1667, 0.2552], ["H", 0.3333, 0.5, 0.2552], ["H", 0.5, 0.8333, 0.2552], ["H", 0.6667, 0.6667, 0.2552], ["H", 0.6667, 0.1667, 0.2552], ["H", 0.8333, 0.5, 0.2552], ["H", 0.0, 0.8333, 0.2552], ["H", 1.0, 0.3333, 0.2552], ["Si", 0.3039, 0.8784, 0.6469], ["O", 0.3074, 0.1316, 0.9621], ["Si", 0.1496, 0.7341, 0.8886], ["O", 0.673, 0.9851, 0.7889], ["Si", 0.4953, 0.1526, 0.6799], ["O", 0.4341, 0.8741, 0.7456], ["O", 0.5268, 0.5599, 0.7289], ["Si", 0.4125, 0.4456, 0.7496], ["O", 0.8034, 0.1364, 0.9597], ["O", 0.5051, 0.22, 0.8067], ["O", 0.6757, 0.6419, 0.6802], ["O", 0.4624, 0.2759, 0.6847], ["Y", 0.4116, 0.0626, 0.9212], ["Si", 0.744, 0.2225, 0.941], ["Y", 0.4526, 0.4639, 0.6856], ["Si", 0.6246, 0.6214, 0.8872], ["Si", 0.5453, 0.8283, 0.8874], ["O", 0.4358, 0.18, 0.8849], ["Si", 0.657, 0.3034, 0.8232], ["O", 0.2423, 0.8746, 0.9059], ["O", 0.5527, 0.1522, 0.7561], ["O", 0.2713, 0.8339, 0.8274], ["O", 0.2006, 0.1519, 0.9168], ["O", 0.8402, 0.6808, 0.6315], ["O", 0.5781, 0.5043, 0.9628], ["O", 0.6257, 0.8396, 0.9612], ["O", 0.1056, 0.531, 0.6273], ["O", 0.8818, 0.3542, 0.9261], ["O", 0.6483, 0.3565, 0.854], ["O", 0.5607, 0.5003, 0.6363], ["O", 0.961, 0.9192, 0.8999], ["O", 0.0577, 0.7555, 0.8635], ["Si", 0.5393, 0.0298, 0.734], ["O", 0.2934, 0.0782, 0.7759], ["Si", 0.859, 0.5999, 0.796], ["O", 0.2928, 0.3477, 0.725], ["O", 0.2117, 0.5018, 0.6753], ["O", 0.8022, 0.02, 0.8399], ["Si", 0.7579, 0.0855, 0.814], ["O", 0.4642, 0.3424, 0.7631], ["Si", 0.7182, 0.5834, 0.6528], ["O", 0.1254, 0.4503, 0.803], ["O", 0.3486, 0.6791, 0.9626], ["Si", 0.1075, 0.7896, 0.8305], ["O", 0.7748, 0.8285, 0.749], ["O", 0.8159, 0.7265, 0.8012], ["O", 0.269, 0.7725, 0.673], ["O", 0.6602, 0.2744, 0.9614], ["O", 0.4031, 0.3384, 0.8472], ["O", 0.3933, 0.8432, 0.6232], ["Y", 0.251, 0.1498, 0.8286], ["Si", 0.8649, 0.7809, 0.7675], ["O", 0.7035, 0.1863, 0.829], ["Si", 0.1715, 0.9771, 0.7531], ["O", 0.826, 0.7374, 0.9646], ["O", 0.4626, 0.0506, 0.707], ["O", 0.405, 0.0424, 0.6544], ["Si", 0.0848, 0.4268, 0.6527], ["Si", 0.1853, 0.1644, 0.9505], ["O", 0.4881, 0.8705, 0.8593], ["O", 0.0183, 0.9243, 0.7667], ["O", 0.1832, 0.8417, 0.7456], ["O", 0.1006, 0.1006, 0.8628], ["Si", 0.8185, 0.9848, 0.6468], ["Si", 0.7153, 0.6066, 0.9447], ["O", 0.7562, 0.4367, 0.8028], ["O", 0.244, 0.6739, 0.7753], ["O", 0.7834, 0.3434, 0.624], ["Si", 0.3423, 0.7545, 0.8441], ["O", 0.1208, 0.309, 0.6364], ["Si", 0.2768, 0.5701, 0.7935], ["O", 0.9361, 0.3666, 0.6681], ["Si", 0.1573, 0.1934, 0.7165], ["Si", 0.0657, 0.0873, 0.8956], ["O", 0.0209, 0.1747, 0.7305], ["Si", 0.4744, 0.8218, 0.9504], ["Y", 0.8423, 0.0622, 0.7566], ["O", 0.1346, 0.2222, 0.8087], ["O", 0.0097, 0.5634, 0.9632], ["Y", 0.8253, 0.9363, 0.9319], ["O", 0.6801, 0.0274, 0.7271], ["O", 0.7399, 0.6832, 0.8634], ["O", 0.2757, 0.1916, 0.6322], ["O", 0.815, 0.1182, 0.6336], ["O", 0.2304, 0.6502, 0.7209], ["O", 0.5539, 0.4563, 0.8934], ["O", 0.3644, 0.6565, 0.8216], ["Si", 0.7846, 0.3474, 0.6582], ["O", 0.6901, 0.691, 0.9191], ["O", 0.9947, 0.0329, 0.6356], ["Y", 0.6613, 0.7972, 0.7073], ["O", 0.006, 0.6515, 0.8117], ["O", 0.6591, 0.2097, 0.6723], ["O", 0.0842, 0.9173, 0.8232], ["O", 0.6498, 0.136, 0.9144], ["O", 0.164, 0.8555, 0.632], ["O", 0.709, 0.9349, 0.8924], ["Y", 0.8987, 0.8833, 0.8513], ["Si", 0.1398, 0.1725, 0.6478], ["O", 0.4637, 0.9573, 0.9623], ["O", 0.9645, 0.1466, 0.9065], ["O", 0.0293, 0.0365, 0.9612], ["O", 0.8117, 0.9597, 0.6798], ["O", 0.1566, 0.1963, 0.6814], ["O", 0.7075, 0.8454, 0.6302], ["O", 0.207, 0.3104, 0.9622], ["O", 0.9908, 0.2985, 0.848], ["O", 0.7966, 0.5326, 0.9318], ["O", 0.8744, 0.6381, 0.7616], ["Si", 0.2707, 0.7598, 0.7468], ["O", 0.9016, 0.2037, 0.7966], ["Si", 0.2948, 0.6605, 0.6897], ["Si", 0.9358, 0.5186, 0.9326], ["Si", 0.5029, 0.3305, 0.8703], ["O", 0.238, 0.6755, 0.8706], ["O", 0.1918, 0.071, 0.7254], ["O", 0.0407, 0.6072, 0.9081], ["Y", 0.8264, 0.1724, 0.8771], ["Si", 0.4592, 0.2011, 0.7734], ["O", 0.3579, 0.5088, 0.7742], ["Si", 0.0459, 0.2957, 0.8168], ["O", 0.7643, 0.4772, 0.6671], ["O", 0.4517, 0.6912, 0.6888], ["O", 0.4674, 0.8344, 0.9165], ["O", 0.5078, 0.6683, 0.8829]]}, "definitions": "The barrier for holes is the channel's valence edge less the insulator's, and that for electrons is the insulator's conduction edge less the channel's. By our own rule, the glass's valence edge passes over one filled level for every 20 anions, which in oxides usually puts it 0.2 to 0.7 eV under the highest, and with nitrogen can put it further. Its conduction edge passes over up to as many empty levels that are spread over fewer than ten atoms.", "run_times": ["r²SCAN and HSE06 on the channel's crystal (4 atoms): 11 s on 16 vCPUs (Intel Xeon).", "melt, quench and vibrations of the glass with PET-MAD, 6 runs (116 atoms): 2,917 to 3,143 s each on 4 vCPUs (AMD EPYC).", "r²SCAN relaxation of the glass in the DFT code, 6 runs (116 atoms): 120 to 729 s each on 16 vCPUs (AMD EPYC, Intel Xeon).", "levels of the glass in the DFT code, once with HSE06 and twice with dielectric-dependent PBE0, 6 runs (116 atoms): 244 to 573 s each on 16 vCPUs (AMD EPYC, Intel Xeon).", "melt and quench of the insulator on the channel with PET-MAD, 10 runs (293 atoms): 871 to 1,643 s each on 16 vCPUs (AMD EPYC, Intel Xeon).", "r²SCAN relaxation of the stack in the DFT code, 10 runs (383 atoms): 288 to 1,454 s each on 16 vCPUs (AMD EPYC, Intel Xeon)."]}